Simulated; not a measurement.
{"material": "amorphous SiO₂/largely crystalline HfO₂ with an oxide layer of 50% Dy and 50% W", "family": "dipole layers between amorphous silica and largely crystalline hafnia", "design": {"dopant": "Dy", "codopant": "W", "share": 50}, "added_cations_1e14_per_cm2": {"Dy": 3.63, "W": 3.63}, "method": "Learned potentials made this structure. NEP89 quenched the two films, and PET-MAD relaxed them, and then, with every mass set to 25 u, melted the middle of the stack at 5000 K, held it at 3200 K for 4.5 ps, cooled it to 1400 K in 9 ps and then to 100 K, and relaxed it. r²SCAN in our DFT code at 500 eV (PAW, Γ point, dipole correction) then relaxed it for up to 12 steps, towards 0.12 eV/Å. Atoms tagged 0 stayed where the potentials put them, and those tagged 2 moved as one body. The undoped stacks' and crystalline oxides' values were calculated beforehand in our DFT code, with the same PAW files. A threshold shift is the vacuum step of a blank, which is the same stack with a layer of HfO₂, less this stack's. The learned potential is poor for open 4f shells, so it melted Y in place of Dy, and only the DFT relaxation tells the two apart. There Dy is trivalent, with its 4f electrons held in the core, so their levels are left out of the gap.", "check_against_measurements": "This method missed its check: for six elements, differences between mean shifts were 0.32 V off, where 0.25 was allowed and predicting no change gives 0.44. That supports a large change's direction, and not its size. The other quantities are unchecked. Measured with Dy alone, in other stacks: about −0.25 V from a 1 nm cap, of which an unknown share reached the interface (Van Elshocht et al., Journal of Vacuum Science and Technology B 27, 209, 2009). No measured shift was compared for W.", "limits": "There is no silicon channel, gate metal or fixed charge, and the layer was put at the interface by hand. The potentials have no explicit long-range electrostatics. PET-MAD's energies favour large dipoles more than r²SCAN's do, so it probably exaggerates differences between layers. The slab's free faces can set its gap. The melt's height is fixed by an assumed volume for each oxide, which the added thickness mostly repeats.", "note": "This is one small glass. Its step scatters from glass to glass by 0.6 to 1.2 V, depending on the layer, so only the mean of many is a prediction. A state's shares are as our DFT code divides it among the atoms, and another division would give other shares.", "caution": "Some of these results are doubtful; see the notes after them.", "zero_of_the_shifts": "The blank only adds HfO₂ to HfO₂, which should shift nothing, yet its vacuum step lies 0.26 ± 0.05 V from that of the stack with no layer, for an unknown cause. So the zero of these shifts is unsure by about that much, and those from the blank were mostly more negative than the measured ones.", "threshold_shift_of_all_cells_V": {"mean": -0.297, "standard_error": 0.073, "cells": 128, "mean_from_the_stack_with_no_layer": -0.032}, "r2SCAN": {"vacuum_step_hafnia_less_silica_eV": -0.94, "slab_gap_eV": 3.265, "highest_filled_state_shares": {"Si": 0.0, "O": 0.95, "Hf": 0.05, "W": 0.0, "Dy": 0.0}, "lowest_empty_state_shares": {"Si": 0.0, "O": 0.36, "Hf": 0.05, "W": 0.56, "Dy": 0.03}, "threshold_shift_V": -1.081, "largest_force_left_eV_per_angstrom": 0.118, "dopants": {"Dy": {"effective_coordination_number": 5.76, "oxygen_bond_angstrom": 2.303, "share_of_its_oxygens_on_Si": 0.14, "share_of_its_oxygens_on_Hf": 0.52}, "W": {"effective_coordination_number": 4.37, "oxygen_bond_angstrom": 1.828, "share_of_its_oxygens_on_Si": 0.06, "share_of_its_oxygens_on_Hf": 0.44}}, "Si_O_Si_bridges": 46, "oxygens_on_one_Si": 4, "O_O_bonds": 0}, "structure_from_the_learned_potentials": {"cell_angstrom": [10.5, 10.5, 30.0], "elements": "Si O O Si O O Si O O O O O O O O O O O Si Si O Si O O O O Si Si O O Si O O Si Si O Si O Si Si O O O O Si Si O O O O O O O Si Si O O O Si Si Si O O Si O O O Si O O O Si O Hf Hf O Hf O O O Hf O O Hf O O O O O O Hf Hf Hf O O O O Hf O Hf Hf O O Hf Hf O O Hf O Hf Hf O Hf O Hf O Hf O O O O O Hf O O Hf O O O Hf O O O O O O O O O O O Hf O Hf O O W O O Dy O W O O Dy O O O Dy O O O Dy O W W O O O O", "tags": "11011001011100100110111101100100010001010000011110010010001101101000101011122212211221222112121122221112122112222112111122112212112121122122111211111111111111111111111111", "positions_angstrom": [[4.085, 6.615, 11.33], [3.622, 6.698, 9.775], [6.627, 9.704, 5.418], [9.892, 0.95, 11.108], [5.605, 5.998, 11.568], [6.718, 4.893, 7.612], [4.509, 2.993, 8.325], [5.893, 2.919, 9.153], [7.6, 8.615, 7.71], [0.312, 0.856, 12.465], [9.607, 5.333, 15.112], [6.762, 10.366, 9.673], [5.556, 5.339, 5.275], [1.045, 4.351, 5.936], [2.951, 5.75, 12.054], [8.348, 3.036, 8.275], [1.243, 9.675, 5.549], [7.447, 4.919, 10.075], [1.41, 5.192, 12.063], [0.204, 8.68, 6.325], [4.089, 8.114, 11.934], [6.792, 0.52, 11.157], [2.491, 1.724, 13.66], [8.786, 8.874, 9.841], [4.457, 6.346, 7.394], [8.381, 0.502, 11.671], [4.148, 9.634, 11.45], [7.862, 9.688, 6.495], [9.864, 2.401, 6.238], [1.032, 4.586, 10.565], [4.021, 10.445, 8.435], [7.293, 3.114, 5.827], [2.915, 6.08, 5.302], [0.877, 3.083, 9.968], [3.371, 5.82, 8.457], [4.822, 3.277, 6.746], [7.117, 3.914, 8.856], [0.12, 0.037, 9.985], [1.555, 5.878, 6.191], [7.04, 6.323, 10.815], [3.652, 4.265, 8.875], [3.831, 10.454, 5.314], [1.917, 5.953, 7.772], [3.85, 1.557, 8.524], [6.113, 4.17, 6.273], [1.944, 1.237, 12.254], [4.11, 9.719, 9.839], [0.322, 6.305, 12.506], [2.849, 10.423, 11.944], [1.891, 1.73, 6.167], [5.171, 9.845, 7.453], [1.942, 2.149, 10.855], [8.015, 0.734, 6.983], [0.844, 2.901, 6.672], [9.855, 7.483, 11.953], [9.223, 9.119, 5.817], [2.683, 10.059, 7.599], [0.941, 3.118, 8.285], [10.352, 9.008, 9.508], [7.318, 8.864, 9.256], [2.395, 0.167, 6.112], [8.375, 6.785, 11.601], [9.574, 8.67, 13.011], [8.362, 2.306, 6.804], [0.325, 7.932, 10.628], [4.749, 7.971, 5.395], [0.517, 7.113, 5.934], [4.431, 6.442, 5.78], [6.555, 7.59, 9.874], [0.293, 8.938, 7.932], [9.929, 2.441, 10.472], [5.069, 9.499, 5.854], [2.481, 4.033, 20.71], [9.188, 3.903, 19.367], [3.862, 7.359, 19.098], [3.732, 9.07, 22.906], [4.849, 7.322, 23.195], [6.214, 0.319, 24.667], [10.17, 0.0, 21.073], [3.73, 5.575, 22.906], [4.847, 0.32, 23.192], [6.918, 4.468, 16.09], [10.459, 9.28, 18.891], [7.513, 9.064, 24.295], [3.732, 2.072, 22.904], [5.327, 7.289, 20.97], [8.982, 5.568, 22.906], [6.258, 2.064, 22.708], [8.657, 0.314, 24.717], [8.1, 5.784, 19.549], [9.448, 7.259, 19.164], [2.264, 9.069, 24.299], [1.28, 5.516, 20.667], [3.408, 3.822, 24.718], [1.99, 0.292, 16.787], [5.111, 3.818, 21.137], [8.657, 3.813, 24.716], [4.846, 3.823, 23.192], [8.662, 7.316, 24.723], [7.509, 2.064, 24.293], [6.004, 2.031, 20.622], [2.359, 0.209, 20.734], [5.195, 5.71, 18.901], [2.261, 2.071, 24.294], [2.702, 2.112, 20.364], [0.965, 3.821, 24.668], [8.983, 9.064, 22.906], [6.232, 9.183, 20.577], [2.295, 8.77, 18.471], [10.101, 7.316, 23.198], [10.097, 3.816, 23.193], [1.012, 9.059, 22.715], [7.512, 5.565, 24.295], [5.011, 0.28, 21.159], [8.977, 0.072, 19.488], [3.413, 7.323, 24.725], [6.28, 5.379, 20.478], [9.302, 3.885, 17.289], [4.822, 3.318, 13.736], [10.175, 10.113, 16.182], [6.26, 9.062, 22.711], [6.22, 7.316, 24.669], [2.733, 3.507, 14.604], [4.459, 1.929, 19.238], [6.215, 3.819, 24.666], [2.261, 5.571, 24.298], [2.945, 6.159, 17.8], [1.008, 2.064, 22.71], [10.206, 4.027, 21.051], [1.273, 9.152, 20.571], [6.259, 5.566, 22.71], [7.17, 9.346, 15.319], [1.01, 5.565, 22.713], [10.361, 7.482, 17.3], [7.544, 9.948, 17.873], [3.407, 0.322, 24.717], [8.981, 2.063, 22.902], [1.966, 2.123, 18.565], [0.97, 7.315, 24.674], [0.966, 0.321, 24.668], [9.534, 1.87, 18.831], [3.603, 1.428, 17.424], [10.401, 7.327, 20.934], [10.097, 0.315, 23.193], [6.851, 1.257, 14.1], [4.942, 0.034, 16.665], [8.582, 4.003, 15.589], [1.427, 4.077, 13.195], [5.181, 8.945, 18.894], [0.246, 1.874, 16.896], [7.36, 0.539, 20.496], [1.061, 9.066, 17.029], [2.476, 7.265, 20.572], [4.011, 2.977, 16.372], [8.93, 10.272, 14.281], [0.177, 5.47, 18.946], [9.152, 2.247, 15.255], [7.691, 3.848, 13.632], [4.759, 5.272, 16.675], [3.161, 5.373, 15.24], [6.433, 2.103, 11.467], [1.314, 3.518, 16.017], [1.246, 5.781, 16.433], [8.048, 8.537, 19.948], [6.225, 9.268, 16.834], [6.394, 2.697, 13.242], [5.644, 7.555, 16.743], [7.307, 3.444, 19.935], [1.792, 8.069, 15.812], [5.612, 10.23, 11.953]]}, "structure_after_r2SCAN": {"cell_angstrom": [10.5, 10.5, 30.0], "elements": "Si O O Si O O Si O O O O O O O O O O O Si Si O Si O O O O Si Si O O Si O O Si Si O Si O Si Si O O O O Si Si O O O O O O O Si Si O O O Si Si Si O O Si O O O Si O O O Si O Hf Hf O Hf O O O Hf O O Hf O O O O O O Hf Hf Hf O O O O Hf O Hf Hf O O Hf Hf O O Hf O Hf Hf O Hf O Hf O Hf O O O O O Hf O O Hf O O O Hf O O O O O O O O O O O Hf O Hf O O W O O Dy O W O O Dy O O O Dy O O O Dy O W W O O O O", "tags": "11011001011100100110111101100100010001010000011110010010001101101000101011122212211221222112121122221112122112222112111122112212112121122122111211111111111111111111111111", "positions_angstrom": [[4.162, 6.563, 11.318], [3.663, 6.688, 9.774], [6.627, 9.704, 5.418], [9.981, 0.905, 11.12], [5.68, 5.952, 11.556], [6.718, 4.893, 7.612], [4.509, 2.993, 8.325], [5.886, 2.935, 9.157], [7.6, 8.615, 7.71], [0.446, 0.851, 12.452], [9.92, 5.189, 14.923], [6.856, 10.334, 9.688], [5.556, 5.339, 5.275], [1.045, 4.351, 5.936], [3.046, 5.661, 12.023], [8.348, 3.036, 8.275], [1.243, 9.675, 5.549], [7.504, 4.895, 10.068], [1.501, 5.11, 12.029], [0.204, 8.68, 6.325], [4.19, 8.059, 11.922], [6.879, 0.463, 11.174], [2.836, 1.683, 13.438], [8.844, 8.806, 9.845], [4.457, 6.346, 7.394], [8.477, 0.451, 11.704], [4.22, 9.575, 11.427], [7.862, 9.688, 6.495], [9.864, 2.401, 6.238], [1.104, 4.538, 10.529], [4.021, 10.445, 8.435], [7.293, 3.114, 5.827], [2.915, 6.08, 5.302], [0.926, 3.041, 9.946], [3.371, 5.82, 8.457], [4.822, 3.277, 6.746], [7.117, 3.914, 8.856], [0.189, -0.043, 10.021], [1.555, 5.878, 6.191], [7.117, 6.292, 10.823], [3.652, 4.265, 8.875], [3.831, 10.454, 5.314], [1.917, 5.953, 7.772], [3.85, 1.557, 8.524], [6.113, 4.17, 6.273], [2.077, 1.174, 12.148], [4.206, 9.695, 9.814], [0.43, 6.229, 12.473], [2.848, 10.281, 11.842], [1.891, 1.73, 6.167], [5.171, 9.845, 7.453], [2.024, 2.082, 10.753], [8.015, 0.734, 6.983], [0.844, 2.901, 6.672], [9.972, 7.396, 11.896], [9.223, 9.119, 5.817], [2.683, 10.059, 7.599], [0.941, 3.118, 8.285], [10.403, 8.944, 9.509], [7.376, 8.829, 9.266], [2.395, 0.167, 6.112], [8.464, 6.726, 11.6], [9.764, 8.631, 12.892], [8.362, 2.306, 6.804], [0.404, 7.802, 10.536], [4.749, 7.971, 5.395], [0.517, 7.113, 5.934], [4.431, 6.442, 5.78], [6.621, 7.556, 9.889], [0.293, 8.938, 7.932], [9.992, 2.385, 10.464], [5.069, 9.499, 5.854], [2.846, 3.822, 20.435], [9.52, 3.683, 19.075], [4.241, 7.145, 18.822], [4.105, 8.825, 22.585], [5.223, 7.077, 22.874], [6.588, 0.074, 24.346], [10.528, -0.22, 20.766], [4.104, 5.33, 22.585], [5.22, 0.076, 22.871], [7.226, 4.298, 15.792], [10.839, 9.07, 18.609], [7.886, 8.819, 23.974], [4.105, 1.828, 22.583], [5.673, 7.054, 20.653], [9.356, 5.323, 22.586], [6.632, 1.82, 22.388], [9.03, 0.07, 24.396], [8.448, 5.56, 19.252], [9.778, 7.043, 18.861], [2.638, 8.824, 23.978], [1.639, 5.294, 20.338], [3.781, 3.578, 24.398], [2.32, 0.132, 16.495], [5.459, 3.588, 20.818], [9.03, 3.568, 24.395], [5.22, 3.578, 22.871], [9.035, 7.072, 24.402], [7.883, 1.819, 23.972], [6.336, 1.801, 20.3], [2.733, -0.04, 20.482], [5.578, 5.505, 18.567], [2.635, 1.826, 23.974], [2.991, 1.886, 20.114], [1.339, 3.576, 24.347], [9.357, 8.819, 22.585], [6.602, 8.963, 20.269], [2.666, 8.573, 18.168], [10.474, 7.071, 22.877], [10.47, 3.571, 22.872], [1.386, 8.814, 22.394], [7.885, 5.32, 23.974], [5.378, 0.041, 20.842], [9.345, -0.15, 19.186], [3.787, 7.078, 24.404], [6.626, 5.136, 20.157], [9.573, 3.649, 17.013], [5.095, 3.551, 13.581], [10.482, 9.986, 15.977], [6.634, 8.818, 22.39], [6.593, 7.072, 24.348], [2.998, 3.461, 14.408], [4.744, 1.722, 18.97], [6.589, 3.574, 24.346], [2.635, 5.326, 23.977], [3.287, 5.942, 17.574], [1.382, 1.82, 22.39], [10.579, 3.798, 20.729], [1.644, 8.919, 20.274], [6.633, 5.321, 22.389], [7.366, 9.274, 14.992], [1.383, 5.32, 22.392], [10.669, 7.333, 17.006], [7.903, 9.658, 17.553], [3.781, 0.077, 24.396], [9.355, 1.819, 22.582], [2.245, 1.902, 18.325], [1.344, 7.071, 24.353], [1.339, 0.076, 24.347], [9.87, 1.66, 18.554], [3.901, 1.308, 17.151], [10.756, 7.086, 20.622], [10.471, 0.07, 22.872], [6.914, 1.373, 14.111], [5.252, -0.095, 16.482], [8.896, 3.836, 15.308], [1.524, 3.952, 13.113], [5.557, 8.718, 18.586], [0.556, 1.699, 16.645], [7.694, 0.321, 20.121], [1.41, 8.914, 16.768], [2.84, 7.043, 20.276], [4.314, 2.874, 16.119], [9.186, 10.23, 14.179], [0.526, 5.256, 18.606], [9.482, 2.074, 14.954], [8.039, 3.786, 13.35], [5.089, 5.149, 16.354], [3.391, 5.31, 15.016], [6.549, 2.055, 11.396], [1.634, 3.375, 15.855], [1.531, 5.627, 16.273], [8.425, 8.327, 19.671], [6.509, 9.098, 16.551], [6.604, 2.755, 13.124], [5.925, 7.387, 16.405], [7.649, 3.225, 19.643], [2.098, 7.919, 15.532], [5.664, 10.207, 11.951]]}, "notes_on_the_results": {"known_limit": "Where our DFT code holds a lanthanide's 4f shell in the core, it uses pslibrary's PAW files with an added f projector. That projector was set by agreement with VASP, so a repeat in VASP isn't wholly independent. "}, "run_times": ["melt and quench of 2 cells with the learned potential PET-MAD, 64 runs (170 atoms): 2,054 to 5,430 s each on 4 vCPUs (AMD EPYC, Intel Xeon).", "r²SCAN relaxation in our DFT code, 128 runs (170 atoms): 115 to 960 s each on 16 vCPUs (AMD EPYC, Intel Xeon).", "HSE06 single point in our DFT code, 4 runs (170 atoms): 704 to 1,156 s each on 16 vCPUs (AMD EPYC, Intel Xeon)."]}